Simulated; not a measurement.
{"formula": "Ti4CuZn5", "space_group": "P4/mmm", "property": "a calculation that gave no result", "of": {"calculation": "magnetocrystalline anisotropy", "settings": {"functional": "r2SCAN", "self-consistent": false}}, "method": {"name": "magnetocrystalline anisotropy, for the crystal as relaxed in r²SCAN", "program": "dft"}, "notes": ["The remaining notes are on the crystal's structure and ground state.", "r²SCAN can give a metal moments that are too large, or that the real one lacks, and can choose the wrong order."], "caution": "The crystal's structure or ground state is in some doubt; see the notes after the results.", "structure": {"cell": {"a": 2.802, "c": 18.819}, "sites": [["Ti", "2g", 0, 0, 0.1893], ["Ti", "2g", 0, 0, 0.3967], ["Cu", "1a", 0, 0, 0], ["Zn", "1d", 0.5, 0.5, 0.5], ["Zn", "2h", 0.5, 0.5, 0.0844], ["Zn", "2h", 0.5, 0.5, 0.2926]], "relaxed_in": "r²SCAN", "starting_structure": "a calculated one from the Alexandria database"}, "ground_state": {"method": "r²SCAN", "program": "dft", "energy_above_hull_meV_per_atom": 22, "magnetic_order": "ferrimagnetic", "kind_of_order_is_decided_in_this_method": false}, "notes_on_the_results": {"notes": ["The anisotropy is not settled, since the spins' response to spin–orbit coupling could not be solved.", "The remaining notes are on the crystal's structure and ground state.", "The magnetic order is undecided, since the lowest states are too close to rank with confidence."]}, "run_times": {"this_calculation": ["r²SCAN single point with force-theorem magnetic anisotropy, stopped by an error (10 atoms, 242 k-points, spin-polarised): 29 s on 16 vCPUs (AMD EPYC)."]}}